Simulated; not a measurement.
{"formula": "Na4AlV3O8", "space_group": "C2/m", "property": "magnetic ordering temperature, exchange couplings and magnons", "method": {"name": "r²SCAN+U (U = 1 eV on V) fit to collinear orders' energies, with a classical Monte Carlo", "program": "The DFT code and UppASD 6.0.2", "known_error": "On oxides and fluorides with a U it was mostly too low, and came within a quarter of the measured ordering temperature for 7 of 9 in our first test but only 1 of 11 in a second, where it gave 0.1 to 2 times the measured one, and it was far too high for a ferromagnetic iodide."}, "notes": ["These values belong to the calculated collinear order, which may well not be the real one, and another order would have others.", "The couplings are from the energies of collinear orders, with the relaxed crystal held. 25 runs were made, in cells of up to 32 atoms. The k-meshes have 30 to 60 points.", "The Curie–Weiss temperature is much rougher than an ordering temperature, and can have the wrong sign where couplings compete.", "A coupling's neighbours are the number of such pairs that an atom of its first site has, on average.", "With the same couplings, quantum spins S would have mean-field and Curie–Weiss temperatures (S + 1)/S times as large as these classical ones.", "With a U the couplings and magnons may still be too strong. Classical spins order too low, which can hide that in the temperature.", "An element's sites are numbered as they come in the structure.", "The remaining notes are on the crystal's structure and ground state.", "In our tests on oxides, the gap in r²SCAN with a U missed measured ones by 0.5 eV on average, and was about as often too wide as too narrow.", "r²SCAN+U can choose the wrong magnetic order, or give one to a crystal that really has none.", "With a U, an order of the d orbitals can distort a crystal far more than it really does."], "caution": "Some of these results are doubtful; see the notes after them.", "values": {"curie_temperature_K": 47, "mean_field_temperature_K": 117, "curie_weiss_temperature_K": -39, "model_keeps_the_order": true, "magnon_bandwidth_meV": 54, "mean_spins_with_what_they_induce_μB": {"V2": 2.0, "V1": 2.0}, "chief_couplings": [{"pair": "V2–V2", "distance_Å": 2.96, "neighbours": 2, "spins": "parallel", "J_meV": 8.3}, {"pair": "V2–V2", "distance_Å": 5.2, "neighbours": 2, "spins": "parallel", "J_meV": -1.8}, {"pair": "V2–V2", "distance_Å": 5.92, "neighbours": 2, "spins": "parallel", "J_meV": -1.9}, {"pair": "V2–V2", "distance_Å": 5.98, "neighbours": 2, "spins": "parallel", "J_meV": 1.3}, {"pair": "V2–V2", "distance_Å": 6.33, "neighbours": 2, "spins": "parallel", "J_meV": -0.6}, {"pair": "V2–V2", "distance_Å": 6.33, "neighbours": 2, "spins": "parallel", "J_meV": 0.6}, {"pair": "V2–V1", "distance_Å": 2.99, "neighbours": 2, "spins": "opposed", "J_meV": -6.8}, {"pair": "V2–V1", "distance_Å": 5.14, "neighbours": 2, "spins": "opposed", "J_meV": -0.7}, {"pair": "V1–V1", "distance_Å": 5.92, "neighbours": 2, "spins": "parallel", "J_meV": 1.0}, {"pair": "V1–V1", "distance_Å": 5.98, "neighbours": 4, "spins": "parallel", "J_meV": 1.0}]}, "structure": {"cell": {"a": 10.405, "b": 5.917, "c": 6.331, "beta": 122.89}, "sites": [["Na", "2a", 0, 0, 0], ["Na", "2b", 0, 0.5, 0], ["Na", "4e", 0.25, 0.25, 0], ["Al", "2c", 0, 0, 0.5], ["V", "2d", 0, 0.5, 0.5], ["V", "4f", 0.25, 0.25, 0.5], ["O", "4i", 0.2254, 0, 0.6939], ["O", "4i", 0.264, 0, 0.2976], ["O", "8j", 0.0121, 0.2408, 0.3016]], "relaxed_in": "r²SCAN+U (U = 1 eV on V)", "starting_structure": "a calculated one from the Alexandria database"}, "ground_state": {"method": "r²SCAN+U", "program": "dft", "energy_above_hull_meV_per_atom": 20, "magnetic_order": "ferrimagnetic", "kind_of_order_is_decided_in_this_method": false}, "notes_on_the_results": {"notes": ["Some of its fitted couplings may be false, so none of these values can be relied on.", "They are fitted to E = −Σ J e·e over pairs of unit vectors, so a positive J favours parallel spins. There are 16 couplings, out to 6.3 Å, which take in those of longer bonds. Of the couplings, 6 are too small to tell from none, and taken as none. The fit misses the energies by 0.14 meV per spin, where those energies span 24 meV per spin.", "All of one atom's couplings add up to: V2 +27.0, V1 +35.9 meV. In such a sum each counts as positive where it favours this order. In the model, parallel spins lie 20 meV per spin above this order, with the structure held.", "In the model this order is stable against every small turn, so no spiral, canting or other order lies lower.", "In one direction its order has next to no stiffness, since its layers or chains are hardly coupled or since couplings cancel, and a lone layer or chain of such spins never quite orders. So the Monte Carlo's figure is only an estimate: the temperature at which the order spreads across the finite sample that was simulated, or across one of its layers. Whether and where the real crystal orders would depend on its anisotropy and on quantum fluctuations, which are left out. In a ferrimagnet the Curie–Weiss temperature describes only the susceptibility far above the transition, and says little about the transition itself.", "The magnons are from linear spin-wave theory without anisotropy, and some spins twist almost freely, at least in one direction, so no stiffness is given for the long waves.", "The fit has strong couplings of opposite signs at about 5.9 Å. They may stand in for a longer bond that it lacks, in which case its ordering temperature and magnons may be far off.", "The remaining notes are on the crystal's structure and ground state.", "The crystal's relaxation began in space group R-3m with 16 atoms in the primitive cell, and didn't keep that symmetry.", "The magnetic order is undecided, since the lowest states are too close to rank with confidence.", "The gap depends on the order: in r²SCAN+U and on the same k-points, another state, with opposed spins and no net moment, has a gap that is 0.08 eV wider."]}, "run_times": {"this_property": ["r²SCAN+U single point, 2 runs (16 atoms, 60 k-points, spin-polarised): 19 to 36 s each on 4 vCPUs (Intel Xeon).", "r²SCAN+U single point, 23 runs (spin-polarised): from 13 s (32 atoms, 32 k-points) to 86 s (32 atoms, 36 k-points) on 16 vCPUs (Intel Xeon), summing to 14 min.", "UppASD, classical Heisenberg Monte Carlo temperature scan with the model's ground state and spin waves (3 spins and 23 couplings per cell, supercells of some thousands of spins): 61 s on 16 vCPUs (AMD EPYC).", "Together these used 4.0 vCPU-hours."]}}